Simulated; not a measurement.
{"formula": "Ba2As2S5", "space_group": "Pca2_1", "property": "effective masses", "method": {"name": "r²SCAN+rVV10 without spin–orbit coupling or phonons, as the bare bands' conductivity masses, averaged over each edge's carriers at 300 K", "program": "The DFT code and BoltzTraP2 26.3.1", "known_error": "In our tests against HSE06 with spin–orbit coupling, r²SCAN's mean masses were 8% off for the electrons of 12 semiconductors and 13% off for the holes of nine, which were mostly too light."}, "notes": ["A carrier's mass is the harmonic mean over directions.", "The distance to the next band is the least at one k-point, among the states within 0.1 eV of the edge.", "Coordinates of k are in the reciprocal axes of the conventional cell.", "The remaining notes are on the crystal's structure and ground state.", "The gap in r²SCAN+rVV10 is typically 20 to 30% too narrow, by our tests."], "values": {"electron_mass_mₑ": 0.44, "electron_masses_by_direction_mₑ": {"along b": 0.33, "along a": 0.51, "along c": 0.55}, "electron_density_of_states_mass_mₑ": 0.7, "effective_density_of_conduction_states_at_300_K_per_cm3": 1.5e+19, "conduction_bottom_at": "near k = (0, 0.5, 0.47)", "distance_to_the_next_conduction_band_eV": 0.0, "hole_mass_mₑ": 1.2, "hole_masses_by_direction_mₑ": {"along a": 0.64, "along b": 1.9, "along c": 2.0}, "hole_density_of_states_mass_mₑ": 1.7, "effective_density_of_valence_states_at_300_K_per_cm3": 5.7e+19, "valence_top_at": "near k = (0, 0.5, 0.47)", "distance_to_the_next_valence_band_eV": 0.0}, "structure": {"cell": {"a": 17.268, "b": 9.254, "c": 11.926}, "sites": [["Ba", "4a", 0.0734, 0.0032, 0], ["Ba", "4a", 0.0751, 0.5061, 0.0117], ["Ba", "4a", 0.1756, 0.5007, 0.346], ["Ba", "4a", 0.1777, 0.9878, 0.3533], ["As", "4a", 0.0062, 0.7211, 0.274], ["As", "4a", 0.1269, 0.1415, 0.66], ["As", "4a", 0.13, 0.7728, 0.7016], ["As", "4a", 0.2403, 0.2731, 0.0832], ["S", "4a", 0.0042, 0.5171, 0.7626], ["S", "4a", 0.0385, 0.9518, 0.7289], ["S", "4a", 0.052, 0.7482, 0.4505], ["S", "4a", 0.0734, 0.2093, 0.4968], ["S", "4a", 0.1168, 0.7615, 0.1789], ["S", "4a", 0.1317, 0.2359, 0.1785], ["S", "4a", 0.1811, 0.7553, 0.8738], ["S", "4a", 0.1968, 0.2462, 0.9045], ["S", "4a", 0.2124, 0.9464, 0.6192], ["S", "4a", 0.2427, 0.508, 0.5968]], "relaxed_in": "r²SCAN+rVV10", "starting_structure": "a measured one from the Crystallography Open Database"}, "ground_state": {"method": "r²SCAN+rVV10", "program": "dft", "energy_above_hull_meV_per_atom": 0, "magnetic_order": "none"}, "notes_on_the_results": {"notes": ["Two bands meet at the conduction bottom, to within 5 meV."]}, "run_times": {"this_property": ["r²SCAN+rVV10 single point with band energies, 7 runs (72 atoms, 8 k-points): from 27 s (bands at 2 k-points) to 20 min (bands at 320 k-points) on 16 vCPUs (AMD EPYC), summing to 70 min.", "BoltzTraP2, band interpolation and Boltzmann transport (72 atoms, 10 bands, 506 irreducible k-points): 6 s on 4 vCPUs (AMD EPYC).", "Together these used 19 vCPU-hours."]}}